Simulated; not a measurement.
{"formula": "K2B4O7", "space_group": "P-1", "property": "relaxed structure and ground state", "method": {"name": "MS2", "program": "VASP 6.6.1", "in_general": "The crystal is relaxed with density functional theory in VASP, a plane-wave PAW code, using MS2, a meta-GGA functional, with spin. DFT starts from a learned potential's guess (PET-MAD or PET-OMat) where that lies near the starting structure, and from the starting structure too where the guess goes far. A few collinear magnetic orders are tried wherever a moment survives, and the relaxation keeps the starting symmetry unless such an order lowers it. All this is at 0 K, for perfectly ordered crystals, without zero-point energy, spin–orbit coupling, a Hubbard U or long-range dispersion forces. VASP gives the energies, forces and stresses, and our own optimiser moves the atoms and the cell, with the stress corrected for the finite cutoff. In our tests, runs on one structure settled in states up to 0.17 eV per atom apart, and volumes were up to 8% too small."}, "structure": {"cell": {"a": 6.482, "b": 9.641, "c": 10.399, "alpha": 89.4, "beta": 77.32, "gamma": 78.76}, "sites": [["K", "2i", 0.132, 0.1256, 0.0411], ["K", "2i", 0.1637, 0.5212, 0.125], ["K", "2i", 0.2505, 1.0023, 0.4048], ["K", "2i", 0.286, 0.6266, 0.5034], ["B", "2i", 0.0514, 0.1544, 0.7318], ["B", "2i", 0.172, 0.2979, 0.5462], ["B", "2i", 0.3085, 0.9107, 0.7309], ["B", "2i", 0.3164, 0.3129, 0.7478], ["B", "2i", 0.3646, 0.8061, 0.1571], ["B", "2i", 0.3754, 0.5559, 0.8101], ["B", "2i", 0.3865, 0.2979, 0.315], ["B", "2i", 0.4409, 0.7759, 0.9052], ["O", "2i", 0.0141, 0.2284, 0.6097], ["O", "2i", 0.15, 0.8691, 0.1809], ["O", "2i", 0.1565, 0.2325, 0.8053], ["O", "2i", 0.1788, 0.0129, 0.6774], ["O", "2i", 0.1825, 0.3174, 0.4137], ["O", "2i", 0.2692, 0.4459, 0.8293], ["O", "2i", 0.2989, 0.9019, 0.8633], ["O", "2i", 0.3055, 0.349, 0.6091], ["O", "2i", 0.3243, 0.6554, 0.9114], ["O", "2i", 0.353, 0.2562, 0.19], ["O", "2i", 0.4519, 0.8145, 0.6404], ["O", "2i", 0.4568, 0.7622, 0.2611], ["O", "2i", 0.4721, 0.4324, 0.3025], ["O", "2i", 0.4878, 0.7978, 0.0323]], "relaxed_in": "MS2", "starting_structure": "a measured one from the Crystallography Open Database", "before_relaxation": {"space_group": "P-1", "cell": {"a": 6.484, "b": 9.604, "c": 10.413, "alpha": 89.28, "beta": 77.25, "gamma": 78.75}, "sites": [["K", "2i", 0.1306, 0.1249, 0.0414], ["K", "2i", 0.1639, 0.52, 0.1255], ["K", "2i", 0.2508, 0.9988, 0.4071], ["K", "2i", 0.2876, 0.6257, 0.5026], ["B", "2i", 0.0498, 0.1547, 0.7321], ["B", "2i", 0.1685, 0.3, 0.5461], ["B", "2i", 0.3088, 0.9112, 0.7296], ["B", "2i", 0.3134, 0.3137, 0.7492], ["B", "2i", 0.3668, 0.8075, 0.1562], ["B", "2i", 0.3747, 0.5566, 0.8119], ["B", "2i", 0.3839, 0.2978, 0.3157], ["B", "2i", 0.4431, 0.7772, 0.9055], ["O", "2i", 0.0119, 0.23, 0.6102], ["O", "2i", 0.1519, 0.8687, 0.181], ["O", "2i", 0.1553, 0.2313, 0.8057], ["O", "2i", 0.1762, 0.0121, 0.6775], ["O", "2i", 0.1803, 0.3206, 0.4147], ["O", "2i", 0.2669, 0.4467, 0.8306], ["O", "2i", 0.2982, 0.9015, 0.8621], ["O", "2i", 0.3034, 0.3501, 0.6101], ["O", "2i", 0.329, 0.6545, 0.9134], ["O", "2i", 0.351, 0.2554, 0.1907], ["O", "2i", 0.4554, 0.8167, 0.639], ["O", "2i", 0.4593, 0.7619, 0.2593], ["O", "2i", 0.4749, 0.431, 0.3019], ["O", "2i", 0.4884, 0.8023, 0.0314]]}}, "values": {"volume_Å3_per_atom": 11.95, "density_g_per_cm3": 2.49, "formation_energy_eV_per_atom": -2.444, "band_gap_eV": 5.27, "least_direct_gap_eV": 5.33, "magnetic_order": "none"}, "measured": ["Measured at an unlisted temperature: a = 6.484 Å, b = 9.604 Å, c = 10.413 Å, α = 89.28°, β = 77.25° and γ = 78.75° (Krogh-Moe, Acta Crystallographica B 28, 3089, 1972; COD 2107366). The relaxed volume is 0.2% larger. In the measured cell, the relaxed fractional coordinates put every atom within 0.05 Å of its measured place."], "notes_on_the_results": {"notes": ["Relaxed K₂B₄O₇: space group P-1, 52 atoms in the primitive cell, 11.95 Å³ per atom, 2.49 g/cm³", "Neighbours: K1 has 8 O (6 at 2.63 to 2.85 and 2 at 3.22 to 3.24 Å) [2 more O at 3.52 to 3.58 Å]. K2 has 8 O at 2.67 to 3.39 Å [3 more O at 3.53 to 3.61 Å]. K3 has 10 O at 2.71 to 3.37 Å [1 more O at 3.58 Å]. K4 has 8 O at 2.65 to 2.92 Å [1 more O at 3.37 Å]. B1, B4, B7 and B8 have 4 O at 1.43 to 1.50 Å. B2, B3, B5 and B6 have 3 O at 1.36 to 1.38 Å. O1 and O9 have 2 B at 1.37 to 1.50 Å (116 to 121° apart) and 3 K (1 at 2.65 to 2.67 and 2 at 3.00 to 3.36 Å). O2 and O13 have 2 B at 1.37 to 1.50 Å (116 to 136° apart) and 3 K at 2.72 to 3.24 Å. O3, O5, O7, O8 and O12 have 2 B at 1.36 to 1.50 Å (116 to 126° apart) and 2 K at 2.63 to 2.98 Å. O4 and O6 have 2 B at 1.36 to 1.50 Å (128 to 131° apart) and 2 K (1 at 2.70 to 2.77 and 1 at 3.06 to 3.11 Å). O10 and O11 have 2 B at 1.38 to 1.50 Å (110 to 120° apart) and 3 K (2 at 2.76 to 2.82 and 1 at 3.36 to 3.37 Å). O14 has 2 B at 1.36 and 1.45 Å (132° apart) and 1 K at 2.66 Å. The shortest K–B distance is 3.07 Å and K–K 3.31 Å.", "Formation energy: −2.444 eV per atom, from bcc K (space group Im-3m), α-rhombohedral B (space group R-3m) and O₂ molecules.", "Magnetism: no moments survive from a start with parallel spins.", "Band gap (MS2): 5.27 eV, indirect, from the zone-boundary point k = (0.5, 0.5, 0) to Γ. The least direct gap is 5.33 eV, at Γ. Here k is in the reciprocal axes of the conventional cell."]}, "run_times": {"this_calculation": ["The learned potential PET-MAD, first guess at the structure, which DFT may not use (52 atoms): 28 s on 4 vCPUs (Intel Xeon).", "VASP, MS2 single point, 2 runs (52 atoms): 10 min (12 k-points, spin-polarised, light settings) and 17 min (40 k-points) on 16 vCPUs (AMD EPYC).", "The learned potential PET-OMat, finite-difference Hessian to precondition DFT's relaxation (52 atoms): 38 s on 4 vCPUs (AMD EPYC).", "VASP, MS2 relaxation (52 atoms, 12 k-points, 7 steps): 31 min on 16 vCPUs (AMD EPYC).", "VASP, MS2 single point with band energies (52 atoms, 18 k-points, bands at 90 k-points): 56 min on 16 vCPUs (AMD EPYC).", "Together these used 30 vCPU-hours."]}}